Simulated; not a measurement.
{"formula": "La8SbP3Te4", "space_group": "R-3m", "property": "relaxed structure and formation energy", "method": {"name": "r²SCAN+rVV10", "program": "dft"}, "notes": ["A learned potential took the relaxation's first steps, and DFT finished it. No distortion of lower symmetry was looked for, except any that an order of spins or orbitals brings, so the crystal may be unstable against one.", "The values with spin–orbit coupling rest on a further run, with no atom moved. All the others leave it out.", "The hull is built from a list of measured and predicted phases of these elements, in the same method. Most of those were relaxed by a learned potential and then loosely by DFT, which in a few left the potential's cell as it was.", "The states at the Fermi level are averaged over about 0.1 eV.", "A label such as La1 counts that element's sites, in the structure's order.", "The formation energy is relative to double hcp La, rhombohedral Sb, black P (measured enthalpies usually start from red P or else from white P, which lies higher) and trigonal Te.", "Our list of phases has no other structure of this formula, so none was compared."], "values": {"formation_energy_eV_per_atom": -1.85, "energy_above_hull_meV_per_atom": 16, "cohesive_energy_eV_per_atom": 5.43, "band_gap_eV": 0.0, "states_at_fermi_level_per_eV_per_atom": 0.41, "unenhanced_sommerfeld_coefficient_mJ_per_K2_per_mol_of_atoms": 0.96, "density_g_per_cm3": 6.05, "volume_Å3_per_atom": 31.5, "magnetic_order": "none", "formation_energy_with_spin_orbit_eV_per_atom": -1.848, "band_gap_with_spin_orbit_eV": 0.0, "states_at_fermi_level_with_spin_orbit_per_eV_per_atom": 0.41, "dimensions_of_bonding": 3, "is_polar": false, "nearest_neighbours_Å": {"La–P": 3.01, "La–Sb": 3.14, "La–Te": 3.2}, "neighbours": {"La1": "3 P at 3.02 Å and 3 Te at 3.31 Å [LaP₃Te₃ octahedron, angles 84 to 94°]", "La2": "2 P at 3.01 Å, 1 Sb at 3.14 Å and 3 Te (1 at 3.20 and 2 at 3.32 Å)", "Sb": "6 La at 3.14 Å [octahedron, angles 86 to 94°]", "P": "6 La (4 at 3.01 and 2 at 3.02 Å)", "Te1": "6 La at 3.20 Å", "Te2": "6 La (2 at 3.31 and 4 at 3.32 Å)"}, "lowest_mixture_of_other_formulas": [{"formula": "La2PTe", "space_group": "R-3m", "share_of_atoms": 0.75, "formation_energy_eV_per_atom": -1.913, "structure_is_from": "Alexandria"}, {"formula": "La2SbTe", "space_group": "R-3m", "share_of_atoms": 0.25, "formation_energy_eV_per_atom": -1.725, "structure_is_by_analogy": true}], "energy_above_that_mixture_meV_per_atom": 16}, "structure": {"cell": {"a": 8.843, "c": 22.323}, "sites": [["La", "6c", 0, 0, 0.2613], ["La", "18h", 0.16, 0.84, 0.592], ["Sb", "3a", 0, 0, 0], ["P", "9e", 0.5, 0, 0], ["Te", "3b", 0, 0, 0.5], ["Te", "9d", 0.5, 0, 0.5]], "relaxed_in": "r²SCAN+rVV10", "before_relaxation": {"source": "a calculated one from the Alexandria database", "space_group": "R-3m", "cell": {"a": 8.862, "c": 22.386}, "sites": [["La", "6c", 0, 0, 0.2616], ["La", "18h", 0.1598, 0.8402, 0.5922], ["Sb", "3a", 0, 0, 0], ["P", "9e", 0.5, 0, 0], ["Te", "3b", 0, 0, 0.5], ["Te", "9d", 0.5, 0, 0.5]]}}, "notes_on_the_results": {"notes": ["Through its 3 P and 3 Te, La1 shares edges with 12 La, and corners with 6 La (La–P/Te–La 180°). Through its 2 P and 3 Te, La2 shares edges with 8 La, and corners with 9 La (La–P/Te–La 88 to 180°). That count leaves out Sb.", "No lower state came from starting with parallel spins."], "on_the_method": {"known_error": "On compounds with a large volume per atom in our tests, it missed measured formation enthalpies by 0.06 eV per atom and volumes by 1.7% on average. Its competing phases and elements may have used any of our builds. Put on one zero, their energies agreed within 0.13 meV per atom in nine of ten, but about one magnetic run in fifty ended in another state."}}, "run_times": {"relaxation_and_ground_state": ["The learned potential PET-MAD, first guess at the structure, which DFT may not use (16 atoms): 13 s on 4 vCPUs (AMD EPYC).", "r²SCAN+rVV10 single point, 2 runs (16 atoms): 14 s (4×4×4 k-mesh, light settings) and 34 s (25 k-points, spin-polarised) on 4 vCPUs (AMD EPYC).", "r²SCAN+rVV10 single point, 3 runs (16 atoms): from 12 s (4×4×4 k-mesh, spin-polarised, light settings) to 18 s (432 k-points) on 16 vCPUs (AMD EPYC), summing to 43 s.", "r²SCAN+rVV10 relaxation (16 atoms, 108 k-points, 4 steps): 17 s on 16 vCPUs (AMD EPYC).", "r²SCAN+rVV10 single point with band energies (16 atoms, 98 k-points, bands at 60 k-points): 24 s on 16 vCPUs (AMD EPYC).", "r²SCAN+rVV10 single point with density of states (16 atoms, 50 k-points, 400-point k-mesh for the density of states): 14 s on 16 vCPUs (AMD EPYC).", "r²SCAN+rVV10+SOC single point with density of states (16 atoms, 50 k-points, 400-point k-mesh for the density of states): 55 s on 16 vCPUs (AMD EPYC).", "Together these used 45 vCPU-minutes."]}}